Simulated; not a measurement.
{"formula": "Tl2Hg3Se4", "space_group": "C2/c", "property": "relaxed structure and ground state", "method": {"name": "r²SCAN", "program": "dft", "spin_orbit_shift_from": {"band gap": "r²SCAN+SOC", "formation energy": "r²SCAN+SOC"}, "in_general": "The crystal is relaxed with density functional theory in a plane-wave PAW code, using r²SCAN, a meta-GGA functional, with spin. DFT starts from a learned potential's guess (PET-MAD or PET-OMat) where that lies near the starting structure, and from the starting structure too where the guess goes far. A few collinear magnetic orders are tried wherever a moment survives, and the relaxation keeps the starting symmetry unless such an order lowers it. All this is at 0 K, for perfectly ordered crystals, without zero-point energy, spin–orbit coupling, a Hubbard U or long-range dispersion forces."}, "structure": {"cell": {"a": 12.275, "b": 6.965, "c": 13.667, "beta": 115.53}, "sites": [["Tl", "8f", 0.1749, 0.0851, 0.0533], ["Hg", "4e", 0, 0.1301, 0.25], ["Hg", "8f", 0.0551, 0.3832, 0.652], ["Se", "8f", 0.0927, 0.3526, 0.4288], ["Se", "8f", 0.1793, 0.1069, 0.7564]], "relaxed_in": "r²SCAN", "starting_structure": "a measured one from the Crystallography Open Database", "before_relaxation": {"space_group": "C2/c", "cell": {"a": 11.977, "b": 6.926, "c": 13.203, "beta": 116.36}, "sites": [["Tl", "8f", 0.1648, 0.0865, 0.0456], ["Hg", "4e", 0, 0.1338, 0.25], ["Hg", "8f", 0.0625, 0.3835, 0.6529], ["Se", "8f", 0.0972, 0.3621, 0.4309], ["Se", "8f", 0.1828, 0.1018, 0.7631]]}}, "values": {"volume_Å3_per_atom": 29.29, "density_g_per_cm3": 8.36, "formation_energy_eV_per_atom": -0.346, "cohesive_energy_eV_per_atom": 2.09, "band_gap_eV": 1.49, "least_direct_gap_eV": 1.63, "formation_energy_with_spin_orbit_eV_per_atom": -0.327, "band_gap_with_spin_orbit_eV": 1.47, "magnetic_order": "none"}, "measured": ["Measured at an unlisted temperature: a = 11.977 Å, b = 6.926 Å, c = 13.203 Å and β = 116.36° (Johnsen et al., Chemistry of Materials, 2011; COD 4000818). The relaxed volume is 7.4% larger. In the measured cell, the relaxed fractional coordinates put every atom within 0.12 Å of its measured place."], "notes_on_the_results": {"notes": ["Relaxed Tl₂Hg₃Se₄: space group C2/c, 18 atoms in the primitive cell, 29.29 Å³ per atom, 8.36 g/cm³", "Neighbours: Tl has 4 Se at 3.06 to 3.42 Å, 1 Tl at 3.62 Å and 1 Hg at 3.65 Å [TlSe₄, all to one side, with angles of 69 to 158°; 1 more Se at 3.87 Å]. Hg1 has 4 Se (2 at 2.70 and 2 at 2.72 Å) [HgSe₄ tetrahedron, angles 105 to 113°]. Hg2 has 4 Se (2 at 2.48 to 2.49 and 2 at 3.28 to 3.33 Å, the nearest two 168° apart), 1 Hg at 3.48 Å and 1 Tl at 3.65 Å [HgSe₄, with angles of 83 to 168°]. Se1 has 3 Hg (1 at 2.48, 1 at 2.70 and 1 at 3.28 Å, the nearest two 95° apart) and 2 Tl at 3.20 and 3.42 Å. Se2 has 3 Hg (1 at 2.49, 1 at 2.72 and 1 at 3.33 Å, the nearest two 99° apart) and 2 Tl at 3.06 and 3.25 Å.", "Formation energy: −0.346 eV per atom, from hcp Tl (space group P6_3/mmc), solid Hg (space group R-3m) and trigonal Se (space group P3_121).", "Magnetism: no moments survive from a start with parallel spins.", "Band gap (r²SCAN): 1.49 eV, indirect, from a point near k = (0.58, 0.46, −0.13) to Γ. The least direct gap is 1.63 eV, at Γ. Here k is in the reciprocal axes of the conventional cell.", "Band gap in r²SCAN, with spin–orbit coupling: 1.47 eV, against 1.49 eV without it. With it the least direct gap is 1.59 eV.", "In r²SCAN the coupling raises the formation energy by 0.019 eV per atom, to −0.327."]}, "run_times": {"this_calculation": ["r²SCAN single point, 2 runs (18 atoms): 10 s (15 k-points) and 29 s (25 k-points, spin-polarised) on 4 vCPUs (AMD EPYC).", "r²SCAN relaxation, 2 runs (18 atoms): 12 s (81 k-points, 2 steps) and 27 s (25 k-points, 8 steps) on 16 vCPUs.", "r²SCAN single point with band energies, 2 runs (18 atoms, 24 k-points): 17 s (bands at 15 k-points) and 26 s (bands at 55 k-points) on 16 vCPUs.", "r²SCAN single point with band energies (18 atoms, 24 k-points, bands at 13 k-points): 16 s on 4 vCPUs (AMD EPYC).", "r²SCAN+SOC single point with band energies (18 atoms, 15 k-points, bands at 12 k-points): 27 s on 16 vCPUs (Intel Xeon).", "Together these used 33 vCPU-minutes."]}}